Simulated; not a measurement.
{"formula": "AmSe2At2", "space_group": "P-1", "property": "Bader charges", "method": {"name": "r²SCAN+rVV10, with Bader's analysis of the density", "program": "our DFT code", "known_error": "In our tests on over 100 crystals, our DFT code's and VASP's mean charges of an element differed by 0.01 e in the median, and by about 0.3 e at most, in perchlorates, where our DFT code's match a calculation with all the electrons."}, "notes": ["A Bader charge is not an oxidation state: in a salt it's usually smaller, and in an alloy it also counts how the atoms share the space.", "Our own script averages the atoms' charges, and gives any maximum of the density on a bond between two like atoms of a non-metal or metalloid to those atoms.", "Electrons between the atoms, as in an electride, count as an atom's unless the density has a maximum there.", "The values leave out spin–orbit coupling.", "The remaining notes are on the crystal's structure and ground state.", "Nearly all the compounds of Am and At from which the hull is built are copies of like elements' compounds, so a missing competing phase is likelier than usual.", "Spin–orbit coupling, left out unless a result names it, is strong in At. In our r²SCAN tests it raised four astatides' formation energies by 0.2 eV per At atom, lowered KAtF₄'s by as much, and narrowed the astatides' gaps by up to 0.9 eV.", "A partly filled 5f shell has several states in r²SCAN, and a calculation can end in one that is up to 0.1 eV per atom above the lowest, with another gap and another ranking of the magnetic orders. In our tests, r²SCAN's volumes for metals with moments on americium ran from 4 to 15% too large. In our tests against measurement, r²SCAN bound trivalent americium too weakly, by about 0.8 eV for each Am atom, and tetravalent by 0.4. So it can make americium divalent where it really isn't.", "The ground state's moments on americium are the spins alone, without the orbital moments that spin–orbit coupling brings. In trivalent americium, the usual kind, the orbital moment cancels the spin, so americium may really have no moment.", "DFT can miss strong correlation in the 5f bands of americium, so the real states at the Fermi level may be quite different.", "r²SCAN+rVV10 can give a metal moments that are too large, or that the real one lacks, and can choose the wrong order."], "caution": "The crystal's structure or ground state is in some doubt; see the notes after the results.", "structure": {"cell": {"a": 7.705, "b": 7.724, "c": 8.126, "alpha": 85.82, "beta": 63.34, "gamma": 58.62}, "sites": [["Am", "2i", 0.1484, 0.1451, -0.0017], ["Se", "2i", 0.1402, 0.9712, 0.6861], ["Se", "2i", 0.2148, 0.746, 0.105], ["At", "2i", 0.3149, 0.4193, 0.7291], ["At", "2i", 0.3167, 0.2171, 0.2761]], "relaxed_in": "r²SCAN+rVV10", "starting_structure": "a guess, made by putting other elements into another crystal's structure, with its cell estimated from like compounds, by learned potentials and a fit to DFT's volumes"}, "values": {"mean_charges_e": {"Am": 1.56, "Se": -0.34, "At": -0.44}, "mean_basin_volumes_Å3": {"Am": 21.3, "Se": 31.2, "At": 48.1}}, "ground_state": {"method": "r²SCAN+rVV10", "program": "our DFT code", "energy_above_hull_meV_per_atom": 106, "magnetic_order": "antiferromagnetic"}, "notes_on_the_results": {"notes": ["The remaining notes are on the crystal's structure and ground state.", "Spin–orbit coupling takes the ground state's density of states at the Fermi level from 0.52 to 0.69 per eV per atom. So large a change may come from a sharp peak, and is then unreliable."]}, "run_times": {"this_property": ["Our DFT code, r²SCAN+rVV10 single point with Bader charges (20 atoms, 140 k-points, spin-polarised): 14 min on 16 vCPUs (Intel Xeon)."]}}